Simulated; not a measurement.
{"formula": "K2Li2PaTe4", "space_group": "C2/m", "property": "effective masses", "method": {"name": "r²SCAN+rVV10 without spin–orbit coupling or phonons, as the bare bands' conductivity masses, averaged over each edge's carriers at 300 K", "program": "The DFT code and BoltzTraP2 26.3.1"}, "notes": ["A carrier's mass is the harmonic mean over directions.", "The distance to the next band is the least at one k-point, among the states within 0.1 eV of the edge.", "The masses are averaged over magnetic domains.", "The moments are held in their order, which a real crystal may have lost at 300 K. Another order, even of nearly the same energy, can halve or double a heavy mass.", "Values are capped at 50 mₑ. A heavier mass is only rough, and the interpolation's noise can make it far too light.", "In reality an actinide's 5f bands are much changed by spin–orbit coupling and by correlation, which are left out, so the figures for any edge that is made of them are only a rough guide.", "The remaining notes are on the crystal's structure and ground state.", "Few compounds of Pa have been made, so a missing competing phase is likelier than usual.", "A partly filled 5f shell has several states in r²SCAN, and a calculation can end in one that is up to 0.1 eV per atom above the lowest, with another gap and another ranking of the magnetic orders.", "With moments on an open 5f shell, the gap in r²SCAN+rVV10 was typically one to two thirds of HSE06's in our tests, both without spin–orbit coupling, which may narrow them.", "With spin–orbit coupling a gap in r²SCAN+rVV10 is usually too narrow, so it needn't be nearer the real one than the gap without.", "r²SCAN+rVV10 can choose the wrong magnetic order, or give one to a crystal that really has none."], "caution": "Some of these results are doubtful; see the notes after them.", "values": {"electron_mass_mₑ": 7.2, "electron_masses_by_direction_mₑ": {"along b": 2.8, "at 7° from c": 20, "at 7° from the normal to the bc plane": "over 50"}, "electron_density_of_states_mass_mₑ": 10, "effective_density_of_conduction_states_at_300_K_per_cm3": 8.2e+20, "distance_to_the_next_conduction_band_of_its_spin_eV": 0.08, "hole_mass_mₑ": "over 50", "hole_masses_by_direction_mₑ": {"along b": "over 50", "at 3° from a": "over 50", "at 3° from the normal to the ab plane": "over 50"}, "hole_density_of_states_mass_mₑ": 23, "effective_density_of_valence_states_at_300_K_per_cm3": 2.7e+21, "distance_to_the_next_valence_band_of_its_spin_eV": 0.96}, "structure": {"cell": {"a": 16.434, "b": 4.534, "c": 8.285, "beta": 110.71}, "sites": [["K", "4i", 0.1373, 0, 0.5639], ["Li", "4i", 0.317, 0, 0.0095], ["Pa", "2a", 0, 0, 0], ["Te", "4i", 0.1994, 0, 0.1876], ["Te", "4i", 0.4851, 0, 0.2452]], "relaxed_in": "r²SCAN+rVV10", "starting_structure": "a calculated one from the Alexandria database"}, "ground_state": {"method": "r²SCAN+rVV10", "program": "dft", "energy_above_hull_meV_per_atom": 0, "magnetic_order": "antiferromagnetic"}, "notes_on_the_results": {"notes": ["Electrons: 2.81 mₑ along b, 19.9 at 7° from c and 130 at 7° from the normal to the bc plane, with a harmonic mean of 7.24. Their density-of-states mass, with all bands and valleys, is 10.2 mₑ. At the edge's own wavevector, the next band of its spin lies 0.26 eV higher. Among the states within 0.1 eV of the edge, that vertical distance falls to about 0.08 eV.", "Holes: 280 mₑ along b, 800 at 3° from a and 6000 at 3° from the normal to the ab plane, with a harmonic mean of 600. Their density-of-states mass, with all bands and valleys, is 22.5 mₑ. At the edge's own wavevector, the next band of its spin lies 1.13 eV lower. Among the states within 0.1 eV of the edge, that vertical distance falls to about 0.96 eV.", "The gap of these bands, 0.85 eV, is well under HSE06's, 2.12, so their edges may be other states than the real ones, or have other shapes.", "The magnetic cell is twice as large as the crystal's primitive cell. That folds the bands, so the next band can be the same one, brought from another wavevector.", "The remaining notes are on the crystal's structure and ground state.", "The ground state's moments on protactinium are the spins alone, without the orbital moments that spin–orbit coupling brings. The real moments on protactinium, and their order, may be quite different, or they may vanish."], "on_the_method": {"known_error": "We have no test on magnets or on bands as narrow as its electrons' and holes', whose masses depend strongly on the functional, and whose real carriers often hop as small polarons."}}, "run_times": {"this_property": ["r²SCAN+rVV10 single point with band energies, 6 runs (18 atoms, 64 k-points, spin-polarised): from 32 s (bands at 59 k-points) to 3.4 min (bands at 293 k-points) on 16 vCPUs, summing to 9.9 min.", "BoltzTraP2, band interpolation and Boltzmann transport (18 atoms, 10 bands, 382 irreducible k-points): 9 s on 4 vCPUs (Intel Xeon).", "Together these used 2.6 vCPU-hours."]}}